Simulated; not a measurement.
{"formula": "Ta2WZn", "space_group": "P4/mmm", "property": "optical response and colour of a metal", "method": {"name": "r²SCAN", "program": "dft", "known_error": "In our tests on 21 metals, its reflectance near 633 nm missed the measured one by 4 percentage points in the median, but by 19 to 28 in copper, TiN and AuAl₂, and in an earlier test by 38 in VN."}, "notes": ["The spectrum is that of independent particles, without local fields or spin–orbit coupling. The free electrons' damping isn't calculated, but taken as 0.1 eV. The transitions between bands are smeared by 0.1 eV, and their lifetimes, which would smooth peaks and dips, are left out.", "A reflectance is a flat surface's at normal incidence, and the colour is that of its mirror reflection in daylight. They and ε are means over polarisations. The film is free-standing and has that mean ε, and the sunlight is AM1.5G. The sphere is far smaller than the wavelength, and a value for a range is a mean over photon energy.", "The lowest plasmon is taken as the first energy at which ε₁ rises through zero with an ε₂ under 2, or under 5 if that zero is sharp. The strongest peak of energy loss can lie far higher. Over 8 eV ε₁ often grazes zero, so the plasmon can be many eV wide, and another zero could have counted. Its energy hasn't been tested against measurement."], "structure": {"cell": {"a": 3.277, "c": 6.102}, "sites": [["Ta", "2g", 0, 0, 0.249], ["W", "1c", 0.5, 0.5, 0], ["Zn", "1d", 0.5, 0.5, 0.5]], "relaxed_in": "r²SCAN", "starting_structure": "a calculated one from the Alexandria database"}, "values": {"unscreened_plasma_energy_of_free_electrons_eV": 3.26, "polarisation_of_plasmon_and_onset": "none, as they are those of the mean ε", "lowest_plasmon_eV": 21.71, "interband_onset_eV": null, "reflectance_percent": {"450 nm": 52, "550 nm": 55, "633 nm": 60, "650 nm": 60}, "permittivity_at_633_nm": {"ε1": 3.3, "ε2": 32}, "interband_ε2": {"0.5 eV": 44, "0.75 eV": 33, "1 eV": 35, "1.25 eV": 35, "1.5 eV": 36, "2 eV": 31, "3 eV": 21, "5 eV": 13}, "colour_CIELAB": {"L*": 79, "a*": 3, "b*": 4, "C*": 5}, "sunlight_absorbed_by_an_opaque_piece_percent": 43, "daylight_through_a_10_nm_film_percent": 18, "width_of_hyperbolic_range_eV": 0.0, "absorption_of_a_small_sphere_in_water_um2_per_um3": {"400 to 700 nm": 10, "700 to 1350 nm": 3.1}, "mean_interband_ε2_from_800_to_2500_nm": 35}, "ground_state": {"method": "r²SCAN", "program": "dft", "energy_above_hull_meV_per_atom": 78, "magnetic_order": "none"}, "notes_on_the_results": {"notes": ["The mean ε₁ first rises through zero at 0.53 eV, but with an ε₂ of 50 that is too damped to count as a plasmon. The lowest zero that is sharp, or has little loss, is the plasmon at 21.71 eV.", "Up to 8 eV, the mean ε₂ of the transitions between bands has a local peak of 9.9 at 7.4 eV. It is already over 1 at 0.3 eV, the lowest energy that is looked at, so no onset is given. A clear window, in which it stays under 1 just above the plasmon, is looked for only where the plasmon lies under 5 eV.", "The absorption of a small sphere of it in water has no strong, clear peak between 0.5 and 5 eV, but rises to 41 μm² per μm³ by 5 eV. The sphere's plasmon needs ε₁ near −3.5 and a small ε₂.", "From 3.04 eV to 3.79 eV, ε₁ is negative for one polarisation and positive for another, and that is the widest of several such stretches. But to count as hyperbolic it has to be larger in size than ε₂ in both, and no such range is 0.05 eV wide. Within that stretch it comes nearest at 3.32 eV, where ε is −2.5 + 18i across c and 9.7 + 20i along c.", "The remaining notes are on the crystal's structure and ground state.", "Spin–orbit coupling takes the ground state's density of states at the Fermi level from 0.29 to 0.35 per eV per atom."]}, "run_times": {"this_property": ["r²SCAN single point with independent-particle optics (4 atoms, 968 k-points, 484-point k-mesh for the optics, 63 bands, k·p interpolation between the k-points): 18 s on 4 vCPUs (AMD EPYC)."]}}